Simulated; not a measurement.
{"film": "amorphous Ga–Zn oxide (Ga:Zn = 1:2)", "defect": "an oxygen vacancy", "method": "Plane-wave PAW DFT in VASP 6.6.1, with the potentials In_d, Ga_d_GW, Zn, O and H, at 450 eV, in a periodic amorphous cell of about 72 metal atoms, made self-consistent at the one k-point (¼, ¼, ¼). Each run begins with a rough one in PBEsol, which in a charged cell gives a BRMIX warning, as it starts from neutral atoms. Every run is a single point at a structure that r²SCAN relaxed in our DFT code, in a cell that a learned potential had quenched. A defect's structure is a minimum from a search about one site. It needn't be the lowest there, nor its charge the stable one. The cell has one defect for about 100 O, and a uniform background cancels any charge. Its O are matched to the perfect film's by the least movement, which also names any vacant site, and a distance from the defect is from the nearest of that site and its H. The O K edge is the absorption of X-rays by one O's 1s electron, in the dipole approximation, as the mean of three polarisations. The cell is made self-consistent, without spin, with a whole 1s electron or half of one taken from that O and from the cell, in the meta-GGA r²SCAN or LAK. With that density held, the empty levels are found at four special k-points. A line's energy is its level, plus the cost in total energy of the whole hole in the same functional, plus one constant for each method, which puts crystalline ZnO's highest peak at 537.6 eV, the median of seven published spectra, which span 1.1 eV. Lines are Gaussians, 1 eV wide at half height, and there are no vibrations or excitations of a second electron. Everything is for 528 to 548 eV. The edge is where the cross-section first reaches 0.25 Mb, the mean energy is weighted by it, and a peak is a maximum that stands out by 3% of the highest. An initial-state shift is the depth of r²SCAN's 1s level with no hole, less the mean in the perfect cell. For that, the levels of the half of the atoms that lie furthest from the defect are aligned with the perfect cell's. The O is the hydroxyl's, or at a vacancy the one within 4 Å whose level the vacancy changes most, up or down. It's compared with the O at the same site of the perfect film. A film's spectrum would be the mean over all its O. The initial-state shifts aren't corrected for the charged defect's periodic images or background. In, Ga and Zn count as bonded to O within 2.65, 2.35 and 2.5 Å, and to H within 2.45, 2.2 and 2.25, and H to O within 1.3.", "film's_making": "The film is modelled by 7 cubic, periodic and stoichiometric cells of 156 atoms, with no surface and no hydrogen of their own. A learned potential cooled each from a melt, at 30 K/ps from 1,900 to 700 K, at no pressure. Most compositions were cooled more slowly, but those like this one then tend to crystallise. 1 more of this film's cells was dropped for beginning to crystallise. r²SCAN relaxed the cells to zero pressure, though a cube keeps a shear stress of about 1 GPa, and aged them: it put a vacancy (neutral, and +2) or a proton at each O, or a hydride beside each metal atom, relaxed, undid that and relaxed again, and kept any form that was over 0.04 eV lower with no O–O or metal–metal bond. A wider search can still find lower ones. A sputtered or ALD film isn't made so, and its structure may differ.", "known_errors": "At three sites in r²SCAN with a whole hole, a 3×3×3 mesh in place of the four k-points changed the cross-section by 1% on average, and moved the edge and peaks by at most 0.1 eV, though a faint peak can come or go. No larger cell was tried, and no second code has repeated a spectrum.", "lab_check": "Six measured peaks of crystalline β-Ga₂O₃, In₂O₃ and Mg(OH)₂ were compared with our nearest ones. On the scale that we had fixed beforehand, from the highest peaks of ZnO and MgO, r²SCAN's with a whole hole were 1.0 eV off on average, or 30% of the peaks' spacing, which misses our bar of 15%. That matched different peaks of MgO, so after seeing the spectra we set the scale here on ZnO alone. On it the miss is 0.5 eV (15%) with a whole hole in either functional, which is no fresh test. Half a hole does as well on the oxides, but gives no separate first peak in the hydroxide. The heights weren't checked, and we found no measured spectrum of a film like these or of a defect.", "series": "O K edges: oxygen vacancies in amorphous Ga–Zn oxide (Ga:Zn = 1:2)", "cell": {"name": "cell 7, site 140", "atoms_with_no_defect": "Ga24 Zn48 O84", "side_Å": 12.62, "film's_density_g/cm³": 5.14}, "charge": "+2", "metals_about_the_vacant_site_in_the_perfect_film": "GaZn2", "atoms_within_4_Å_of_the_defect_or_described_below,_by_their_numbers_in_this_cell,_xyz_in_Å": "the vacant site: 0.00 0.00 0.00; Zn 25: 1.11 -0.90 0.83; O 145: 1.82 -0.93 -0.96; Ga 9: -2.14 1.44 0.26; O 89: 0.01 -1.20 2.40; O 126: -1.74 -1.42 -1.57; O 82: -1.64 1.43 1.94; O 143: -0.05 0.55 -3.00; Zn 71: 1.87 0.50 -2.37; O 79: 1.77 2.27 1.23; Zn 24: 0.11 2.40 2.17; Ga 2: -0.62 -1.24 -3.02; O 105: -1.72 2.75 -0.85; O 115: 2.64 -0.56 2.09; O 140: 1.45 -3.03 0.64; O 113: -3.46 0.24 0.10; Zn 59: -0.23 -3.12 1.64; Zn 27: -1.52 1.85 -2.60; Ga 15: 1.57 -2.99 -1.19; O 112: 2.38 2.26 -1.68; Ga 1: -3.41 -0.65 -1.52; Zn 45: 1.31 -0.26 3.57; O 95: 0.38 -2.77 -2.62; Zn 62: 3.79 -0.64 -0.53; Zn 65: -1.62 -3.32 -1.41; Zn 28: 3.27 1.24 1.85; Ga 13: 2.16 3.33 -0.19", "O": "atom 105", "is": "the most changed O within 4 Å", "neighbours_(and_how_many_O_each_metal_has)": "Ga at 1.77 Å (3 O), Zn at 1.98 Å (4 O), Zn at 2.04 Å (4 O)", "from_the_defect_Å": 3.35, "in_the_perfect_film": "Ga at 1.85 Å (4 O), Zn at 1.93 Å (4 O), Zn at 1.94 Å (4 O)", "moved_from_there_Å": 0.32, "initial-state_shift_in_r²SCAN_eV": 0.53, "of_which_the_change_from_the_perfect_film_eV": 0.67, "absorption_in_the_perfect_film": {"cross-section_in_Mb_at_every_0.5_eV_from_528_eV": {"r²SCAN, whole hole": "0.00 0.00 0.00 0.00 0.00 0.00 0.02 0.07 0.20 0.39 0.59 0.81 0.98 1.09 1.18 1.12 1.03 0.98 0.92 0.76 0.61 0.51 0.45 0.40 0.37 0.36 0.37 0.42 0.48 0.49 0.45 0.41 0.38 0.36 0.36 0.36 0.32 0.31 0.33 0.36 0.37", "r²SCAN, half a hole": "0.00 0.00 0.00 0.00 0.00 0.01 0.04 0.11 0.21 0.32 0.46 0.59 0.74 0.95 1.15 1.19 1.19 1.31 1.31 1.06 0.83 0.72 0.64 0.56 0.49 0.47 0.52 0.58 0.61 0.58 0.53 0.50 0.46 0.44 0.43 0.39 0.35 0.37 0.39 0.40 0.41", "LAK, whole hole": "0.00 0.00 0.00 0.00 0.00 0.00 0.02 0.09 0.24 0.45 0.65 0.81 0.94 1.08 1.21 1.14 1.01 0.95 0.85 0.68 0.55 0.46 0.41 0.37 0.35 0.35 0.37 0.42 0.48 0.48 0.44 0.41 0.37 0.34 0.34 0.34 0.32 0.31 0.33 0.34 0.35"}, "peaks_in_eV_(and_Mb)": {"r²SCAN, whole hole": "535.0 (1.18), 542.3 (0.49)", "r²SCAN, half a hole": "536.7 (1.34), 542.0 (0.61)", "LAK, whole hole": "535.1 (1.21), 542.3 (0.49)"}, "edge_eV": {"r²SCAN, whole hole": 532.14, "r²SCAN, half a hole": 532.2, "LAK, whole hole": 532.02}, "mean_energy_eV": {"r²SCAN, whole hole": 538.44, "r²SCAN, half a hole": 538.82, "LAK, whole hole": 538.35}}, "absorption_with_the_defect": {"cross-section_in_Mb_at_every_0.5_eV_from_528_eV": {"r²SCAN, whole hole": "0.00 0.00 0.00 0.00 0.00 0.07 0.35 0.50 0.40 0.59 0.82 0.84 0.82 0.83 0.83 0.85 0.88 0.81 0.72 0.73 0.68 0.56 0.48 0.41 0.34 0.32 0.30 0.33 0.39 0.43 0.42 0.37 0.35 0.36 0.39 0.42 0.39 0.33 0.33 0.36 0.38", "r²SCAN, half a hole": "0.00 0.00 0.00 0.00 0.00 0.04 0.20 0.44 0.56 0.62 0.74 0.86 0.89 0.86 0.86 0.93 0.99 0.98 1.06 1.11 0.90 0.74 0.62 0.51 0.44 0.40 0.40 0.45 0.52 0.52 0.47 0.43 0.42 0.44 0.46 0.45 0.39 0.36 0.38 0.39 0.42", "LAK, whole hole": "0.00 0.00 0.00 0.00 0.01 0.14 0.41 0.40 0.42 0.68 0.80 0.81 0.84 0.86 0.83 0.86 0.87 0.78 0.69 0.68 0.62 0.52 0.44 0.36 0.31 0.29 0.29 0.32 0.38 0.42 0.41 0.37 0.35 0.36 0.39 0.39 0.36 0.33 0.33 0.37 0.38"}, "peaks_in_eV_(and_Mb)": {"r²SCAN, whole hole": "531.4 (0.51), 533.3 (0.85), 535.9 (0.88), 542.6 (0.44), 545.5 (0.42)", "r²SCAN, half a hole": "533.9 (0.89), 537.3 (1.13), 542.2 (0.53), 545.1 (0.47)", "LAK, whole hole": "531.2 (0.45), 534.3 (0.87), 535.8 (0.87), 542.6 (0.43), 545.3 (0.39)"}, "edge_eV": {"r²SCAN, whole hole": 530.85, "r²SCAN, half a hole": 531.1, "LAK, whole hole": 530.7}, "mean_energy_eV": {"r²SCAN, whole hole": 538.14, "r²SCAN, half a hole": 538.36, "LAK, whole hole": 538.05}}, "change_from_the_perfect_film_eV": {"edge": {"r²SCAN, whole hole": -1.3, "r²SCAN, half a hole": -1.1, "LAK, whole hole": -1.32}, "mean energy": {"r²SCAN, whole hole": -0.3, "r²SCAN, half a hole": -0.46, "LAK, whole hole": -0.3}}, "run_times": ["r²SCAN ground state, with core levels and field gradients, in VASP, 2 runs (155 to 156 atoms): 470 to 556 s each on 16 vCPUs (AMD EPYC).", "r²SCAN single point with a core hole, and its absorption at that density, in VASP, 2 runs (155 to 156 atoms): 1,491 to 1,759 s each on 16 vCPUs (Intel Xeon).", "r²SCAN single point with half a core hole, and its absorption at that density, in VASP, 2 runs (155 to 156 atoms): 2,097 to 2,141 s each on 16 vCPUs (AMD EPYC).", "LAK single point with a core hole, and its absorption at that density, in VASP, 2 runs (155 to 156 atoms): 1,820 to 2,133 s each on 16 vCPUs (AMD EPYC).", "LAK ground state, with core levels and field gradients, in VASP, 2 runs (155 to 156 atoms): 498 to 529 s each on 16 vCPUs (AMD EPYC, Intel Xeon)."]}